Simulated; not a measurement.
{"material": "P6₃/mcm Y₅Si₃(0001) on P6₃/mmc Cr₂AlC(0001)", "family": "joints between two conductors", "design": {"substrate": "Cr2AlC", "film": "Y5Si3", "fit": 1}, "method": "One abrupt interface between two stoichiometric slabs in vacuum, at 0 K, with the film strained to the substrate. Indices are on the axes of each space group's standard setting. Each crystal was relaxed beforehand in r²SCAN+rVV10 in VASP. The learned potential PET-MAD ranked its faces and endings, and with D3 chose the arrangement, and but for magnetic metals and some other magnets set the film's thinning and inner displacements and each slab's far face, which DFT holds as they are. r²SCAN+rVV10 in our DFT code (PAW, 480 eV, dipole correction) relaxed up to 6 Å on each side of the interface, and the same atoms of each slab alone, for up to three pairs of endings. The values are those of the pair with the highest work of separation less the cost of its two cuts, which is the potential's less what the bare slabs gain in DFT.", "check_against_measurements": {"summary": "The works were compared with published values for 30 pairs. The 6 pairs of solid elements, whose values rest on estimated surface energies, were 0.27 J/m² off (root mean square), but the 24 of a metal on a carbide, nitride or boride, mostly measured as liquid drops and then raised by 28% (the median by which the solid metals' calculated surface energies exceed their liquids' measured surface tensions), were 1.3 J/m² too high on average, and their differences hardly beat predicting none (1.15 against 1.26 J/m²). The work functions of 41 faces, nearly all of elements, were 0.31 eV off, and 0.11 eV too low on average. Works between other compounds, and the distance, are unchecked. About a fifth of the library was added after this comparison: most of its magnets, ordered alloys and semimetals, every crystal of over 24 atoms, and those with Pr, Nd or a noble gas.", "properties": {"work of separation": {"bar": "missed, with an error in a change of 1.18 J/m², against a bar of 0.45 and 1.44 for predicting no change", "least_change_taken_as_resolved": "1.45 J/m²"}, "contact potential": {"bar": "missed, with an error in a change of 0.41 eV, against a bar of 0.30 and 0.82 for predicting no change", "least_change_taken_as_resolved": "0.45 eV"}}}, "warnings": ["Cr₂AlC is taken to have no magnetic order, and so has no spin here, whether or not r²SCAN would give it a moment.", "Nothing tests how far the two crystals would react in time, or whether this interface could be grown. Other faces, endings or oxygen contents can give very different values."], "substrate": {"formula": "Cr2AlC", "space_group": "P6_3/mmc", "lattice_lengths_A": [2.824, 2.824, 12.603], "face": "(0001)", "cells_in_the_ending": 1, "outer_planes_before_relaxing": "Cr, C at 1.1 Å, Cr at 2.1 Å", "on_the_relaxed_bare_face": "each element's outermost atom lies at a depth of 0.0 Å for Cr, 1.0 Å for C and 4.2 Å for Al", "bare_work_function_eV": 4.73}, "film": {"formula": "Y5Si3", "space_group": "P6_3/mcm", "lattice_lengths_A": [8.437, 8.437, 6.378], "face": "(0001)", "cells_in_the_ending": 1, "outer_planes_before_relaxing": "Y₃Si₃, Y₂ at 1.6 Å", "on_the_relaxed_bare_face": "each element's outermost atom lies at a depth of 0.0 Å for Y and 0.1 Å for Si", "note": "The lattice lengths are the unstrained crystal's, and the bare levels the strained film's.", "bare_work_function_eV": 3.72}, "fit": "1 cell of Y₅Si₃(0001) on 9 of Cr₂AlC(0001), with [2-1-10] along [11-20], in 62.2 Å² and 104 atoms; the film is strained by +0.4% and +0.4% in the plane and −0.2% along its normal", "values": {"work_of_separation_J_per_m2": 3.69, "shortest_distance_across_A": 2.35, "contact_potential_eV": -1.01}, "standard_errors": {}, "definitions": {"work_of_separation_J_per_m2": "The energy to part the interface into two relaxed slabs, with the film still strained.", "shortest_distance_across_A": "The shortest distance between an atom of the substrate and one of the film.", "contact_potential_eV": "The film's work function less the substrate's, on the bare faces that join."}, "search": ["the learned potential PET-MAD, with D3's dispersion, relaxed 64 placings of 6 pairs of endings, and has a work of separation of 3.67 J/m² for this one", "Cr₂AlC ends, before relaxing and in one cell of its face, in Cr, C at 1.1 Å, Cr at 2.1 Å", "Y₅Si₃ ends, before relaxing and in one cell of its face, in Y₃Si₃, Y₂ at 1.6 Å"], "other_endings": ["in the same DFT with Y₅Si₃ ending in Y, Y₃Si₃ at 1.6 Å (the cut goes through a plane of Y₂, and leaves it partly filled, with Y), which ranks 0.82 J/m² behind: contact potential −2.29 eV and work of separation 2.87 J/m², with a bare work function of 2.44 eV for Y₅Si₃ and Si–Cr nearest across (its joined cell's furthest atom, of Y, moved 0.97 Å)", "in the same DFT with Y₅Si₃ ending in Y₂, Y₃Si₃ at 1.6 Å, which ranks 1.37 J/m² behind: contact potential −2.33 eV and work of separation 2.29 J/m², with a bare work function of 2.40 eV for Y₅Si₃ and Y–Cr nearest across (its joined cell's furthest atom, of Y, moved 0.44 Å)"], "bonding": "shortest distance across 2.35 Å (Si–Cr, the film's atom first); contacts within 1.17 times their covalent radii and 0.7 Å of both atoms' shortest: Si–Cr 14.5 per nm² at 2.35–2.63 Å, Y–Cr 9.7 per nm² at 2.72–2.99 Å", "structure": {"cell_A": [[8.473, 0.0, 0.0], [-4.236, 7.338, 0.0], [0.0, 0.0, 38.4]], "symbols": "Al Cr C Cr Al Cr C Cr Al Cr C Cr Al Cr C Cr Al Cr C Cr Al Cr C Cr Al Cr C Cr Al Cr C Cr Al Cr C Cr Al Cr C Cr Al Cr C Cr Al Cr C Cr Al Cr C Cr Al Cr C Cr Al Cr C Cr Al Cr C Cr Al Cr C Cr Al Cr C Cr Y Y Y Y Y Si Si Si Y Y Y Y Y Si Si Si Y Y Y Y Y Si Si Si Y Y Y Y Y Si Si Si", "substrate_atoms": 72, "positions_from_the_learned_potential_A": [[-0.0, 1.64, 7.42], [1.41, 0.82, 9.6], [-0.0, 0.0, 10.65], [0.0, 1.63, 11.74], [1.41, 0.81, 13.83], [-0.01, 1.61, 15.93], [-4.22, 7.32, 17.02], [1.41, 0.81, 18.1], [-1.42, 4.08, 7.42], [-0.0, 3.26, 9.6], [-1.41, 2.45, 10.65], [-1.41, 4.08, 11.74], [-0.0, 3.26, 13.84], [-1.41, 4.07, 15.95], [7.01, 2.43, 17.02], [-0.05, 3.14, 18.07], [-2.83, 6.53, 7.42], [-1.41, 5.71, 9.6], [-2.82, 4.9, 10.65], [-2.82, 6.52, 11.74], [-1.41, 5.71, 13.84], [-2.81, 6.52, 15.95], [-2.81, 4.94, 17.02], [-1.29, 5.73, 18.07], [2.82, 1.64, 7.42], [4.24, 0.82, 9.6], [2.82, 0.0, 10.65], [2.83, 1.63, 11.74], [4.23, 0.81, 13.83], [2.83, 1.63, 15.93], [2.85, 0.01, 17.01], [4.25, 0.82, 18.09], [1.41, 4.08, 7.42], [2.82, 3.26, 9.6], [1.41, 2.45, 10.65], [1.41, 4.08, 11.74], [2.82, 3.26, 13.83], [1.41, 4.06, 15.95], [1.41, 2.42, 17.01], [2.82, 3.26, 18.1], [-0.0, 6.53, 7.42], [1.41, 5.71, 9.6], [-0.0, 4.9, 10.65], [0.0, 6.52, 11.74], [1.41, 5.7, 13.84], [0.02, 6.51, 15.93], [0.03, 4.85, 17.02], [1.4, 5.76, 18.1], [5.64, 1.64, 7.42], [7.06, 0.82, 9.6], [5.65, 0.0, 10.65], [5.65, 1.63, 11.74], [7.05, 0.81, 13.84], [5.64, 1.63, 15.94], [5.65, 0.02, 17.01], [7.12, 0.79, 18.1], [4.23, 4.08, 7.42], [5.65, 3.26, 9.6], [4.24, 2.45, 10.65], [4.24, 4.08, 11.74], [5.65, 3.26, 13.84], [4.23, 4.09, 15.93], [4.22, 2.46, 17.01], [5.57, 3.35, 18.07], [2.82, 6.53, 7.42], [4.24, 5.71, 9.6], [2.82, 4.9, 10.65], [2.83, 6.52, 11.74], [4.24, 5.71, 13.84], [2.83, 6.52, 15.94], [2.8, 4.88, 17.02], [4.2, 5.66, 18.11], [2.8, 6.52, 30.98], [2.81, 1.6, 30.98], [4.96, 4.06, 29.28], [-0.39, 5.86, 29.28], [-0.39, 2.26, 29.28], [1.98, 4.06, 29.54], [5.34, 1.11, 29.53], [-3.14, 7.01, 29.53], [2.81, 1.61, 27.85], [2.81, 6.5, 27.85], [0.65, 4.06, 26.23], [6.0, 2.26, 26.24], [-2.47, 5.86, 26.24], [3.73, 4.06, 26.29], [0.23, 6.93, 26.29], [0.23, 1.19, 26.29], [2.81, 6.51, 24.68], [2.81, 1.61, 24.68], [4.9, 4.05, 23.23], [-0.37, 5.9, 23.23], [-0.36, 2.23, 23.21], [1.89, 4.07, 23.19], [5.39, 1.18, 23.19], [-3.1, 6.93, 23.18], [2.81, 1.6, 21.16], [2.82, 6.5, 21.22], [0.72, 4.1, 20.48], [6.03, 2.2, 20.5], [-2.49, 5.83, 20.51], [3.91, 4.08, 20.02], [0.18, 6.77, 20.01], [0.13, 1.32, 20.02]], "relaxed_positions_A": [[-0.0, 1.64, 7.42], [1.41, 0.82, 9.6], [-0.0, 0.0, 10.65], [0.0, 1.63, 11.74], [1.41, 0.82, 13.81], [-0.0, 1.61, 15.87], [-4.23, 7.32, 16.96], [1.41, 0.81, 18.01], [-1.42, 4.08, 7.42], [-0.0, 3.26, 9.6], [-1.41, 2.45, 10.65], [-1.41, 4.08, 11.74], [-0.01, 3.27, 13.81], [-1.41, 4.08, 15.91], [7.02, 2.44, 16.97], [-0.04, 3.14, 18.01], [-2.83, 6.53, 7.42], [-1.41, 5.71, 9.6], [-2.82, 4.9, 10.65], [-2.82, 6.52, 11.74], [-1.42, 5.71, 13.81], [-2.81, 6.53, 15.91], [-2.8, 4.94, 16.97], [-1.29, 5.74, 18.0], [2.82, 1.64, 7.42], [4.24, 0.82, 9.6], [2.82, 0.0, 10.65], [2.83, 1.63, 11.74], [4.23, 0.82, 13.81], [2.82, 1.63, 15.9], [2.85, 0.0, 16.96], [4.24, 0.82, 18.01], [1.41, 4.08, 7.42], [2.82, 3.26, 9.6], [1.41, 2.45, 10.65], [1.41, 4.08, 11.74], [2.82, 3.26, 13.81], [1.41, 4.07, 15.91], [1.4, 2.43, 16.96], [2.82, 3.27, 18.01], [-0.0, 6.53, 7.42], [1.41, 5.71, 9.6], [-0.0, 4.9, 10.65], [0.0, 6.52, 11.74], [1.42, 5.7, 13.81], [0.02, 6.52, 15.87], [0.03, 4.85, 16.97], [1.39, 5.75, 18.02], [5.64, 1.64, 7.42], [7.06, 0.82, 9.6], [5.65, 0.0, 10.65], [5.65, 1.63, 11.74], [7.04, 0.82, 13.81], [5.64, 1.64, 15.91], [5.66, 0.02, 16.96], [7.11, 0.82, 18.02], [4.23, 4.08, 7.42], [5.65, 3.26, 9.6], [4.24, 2.45, 10.65], [4.24, 4.08, 11.74], [5.65, 3.27, 13.81], [4.23, 4.09, 15.88], [4.22, 2.47, 16.96], [5.56, 3.36, 18.01], [2.82, 6.53, 7.42], [4.24, 5.71, 9.6], [2.82, 4.9, 10.65], [2.83, 6.52, 11.74], [4.24, 5.72, 13.81], [2.83, 6.52, 15.89], [2.8, 4.89, 16.97], [4.21, 5.66, 18.02], [2.82, 6.53, 30.98], [2.83, 1.61, 30.99], [4.99, 4.07, 29.29], [-0.37, 5.87, 29.28], [-0.37, 2.27, 29.28], [2.0, 4.06, 29.54], [5.36, 1.11, 29.53], [-3.12, 7.02, 29.54], [2.83, 1.62, 27.86], [2.83, 6.51, 27.86], [0.67, 4.07, 26.24], [6.02, 2.27, 26.24], [-2.45, 5.87, 26.24], [3.75, 4.07, 26.3], [0.25, 6.93, 26.3], [0.25, 1.2, 26.3], [2.83, 6.51, 24.68], [2.83, 1.62, 24.68], [4.95, 4.06, 23.22], [-0.35, 5.91, 23.22], [-0.35, 2.23, 23.22], [1.93, 4.06, 23.15], [5.39, 1.18, 23.14], [-3.08, 6.96, 23.15], [2.83, 1.62, 21.13], [2.82, 6.51, 21.15], [0.69, 4.13, 20.43], [6.08, 2.24, 20.43], [-2.51, 5.87, 20.43], [3.94, 4.08, 19.93], [0.16, 6.77, 19.92], [0.15, 1.35, 19.93]], "largest_force_eV_per_A": 0.029}, "run_times": ["structure search with the learned potential PET-MAD and D3 (104 atoms): 186 s on 16 vCPUs (AMD EPYC).", "r²SCAN+rVV10 relaxation of a slab in our DFT code, 7 runs (32 to 104 atoms): 25 to 270 s each on 16 vCPUs (AMD EPYC, Intel Xeon).", "r²SCAN+rVV10 single point of a slab in our DFT code, 7 runs (32 to 104 atoms): 20 to 212 s each on 16 vCPUs (AMD EPYC, Intel Xeon)."]}